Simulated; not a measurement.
{"formula": "MoS2", "space_group": "P6_3/mmc", "property": "band gap", "method": {"name": "HSE06, without phonons or spin–orbit coupling, but for the values that name the coupling", "program": "dft", "known_error": "In our tests on 150 semiconductors to which it gave 1 to 4 eV, HSE06 missed the measured gap by 0.3 eV on average, and was up to about 1 eV too narrow in ionic ones."}, "values": {"band_gap_eV": 1.44, "gap_type": "indirect", "valence_top_at": "Γ", "conduction_bottom_at": "K", "least_direct_gap_eV": 2.12, "least_direct_gap_at": "H", "band_gap_with_spin_orbit_eV": 1.44}, "structure": {"cell": {"a": 3.176, "c": 12.515}, "sites": [["Mo", "2b", 0, 0, 0.25], ["S", "4f", "1/3", "2/3", 0.1258]], "relaxed_in": "r²SCAN+rVV10", "starting_structure": "a calculated one from the Materials Project"}, "ground_state": {"method": "r²SCAN+rVV10", "program": "dft", "energy_above_hull_meV_per_atom": 5, "band_gap_eV": 1.04, "magnetic_order": "none"}, "notes_on_the_results": {"notes": ["Spin–orbit coupling doesn't change the gap in r²SCAN on this structure, and so is taken not to change HSE06's.", "The remaining notes are on the crystal's structure and ground state.", "The crystal lies 5 meV per atom above another structure of this formula, a measured one (COD 1531960) in space group P6_3/mmc too but with its atoms arranged differently."]}, "run_times": {"this_property": ["HSE06 single point with band energies (6 atoms, 243 k-points, bands at 2 k-points): 26 s on 16 vCPUs (AMD EPYC).", "r²SCAN single point, 2 runs (6 atoms): 3 s (98 k-points) and 4 s (432 k-points) on 4 vCPUs (Intel Xeon).", "r²SCAN single point with band energies, 3 runs (6 atoms, 98 k-points): from 3 s (bands at 10 k-points) to 6 s (bands at 79 k-points) on 4 vCPUs (Intel Xeon), summing to 12 s.", "r²SCAN+SOC single point with band energies (6 atoms, 98 k-points, with a search for the band edges): 21 s on 16 vCPUs (AMD EPYC).", "Together these used 14 vCPU-minutes.", "Of these, the runs added for a study of the band edges with spin–orbit coupling used 6.9 vCPU-minutes."]}}